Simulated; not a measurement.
{"step": "SiH2Cl2* → SiHCl2* + H*", "face": "NiSi₂(111)", "about": "Part of a network of reactions for the thermal atomic layer deposition of NiSi2 on itself. The slab was cut from the crystal at rev-vdW-DF2's lattice (a = 5.437 Å), and is 10.9 Å thick, with its lowest 50% of atoms held and Si outermost. In rev-vdW-DF2 it had the lowest surface energy of 18 endings of 9 low-index faces that aren't polar, each in its smallest cell, at chemical potentials midway between those of the film's equilibria with its two neighbouring solids. In rev-vdW-DF2's tests of this slab with Cl, CO and an adatom, a finer k-mesh than the energies' moved an energy of adsorption by up to 0.02 eV (2.5%), a wider cell (where the site was the same) by 0.009 eV (1.1%), and more held layers by 0.01 eV (1.2%), where the percentages are of those energies' mean size.", "method": "Plane-wave PAW DFT in our DFT code. rev-vdW-DF2 made the structures and vibrations, from starts that learned potentials proposed, and r²SCAN+rVV10, optB88-vdW and RPBE are single points on those structures. optB88-vdW is close kin to rev-vdW-DF2, so their agreement shows little, and RPBE has no dispersion, so it binds large fragments too weakly. A star marks what is adsorbed. Each fragment is alone in its cell on a clean face, where a film that grows is crowded and rough. Energies are electronic, with no zero-point energy unless they say so. The slab is Ni36Si72, with its lowest 54 atoms held, in a cell of 1.15 nm² by 30 Å, with a dipole correction. Its k-mesh is 2×2 shifted for structures and 3×3 shifted for energies, which are extrapolated from a Gaussian smearing of 0.2 eV. Each energy had a search for lower electronic states. rev-vdW-DF2's also tested for a magnet, and the other methods have spin only where it found one. Wavenumbers are with the slab held still, so by the reduced mass the stretch of a bond to one of its atoms is too low, by up to about half where that atom is much the lighter. Reactants and products are each at their lowest found, and apart, from runs that aren't among those timed here. For a metal complex that any cycle doses, a whole silane, H2, O2, O3 and N2O, that is only among the forms in which it lands from the gas. Free molecules and solids were relaxed in rev-vdW-DF2 too, in cells and meshes of their own, and each method has one cutoff for them and the slab. Atoms count as bonded within 1.22 times the sum of their covalent radii plus 0.1 Å, and hollows of different stacking aren't told apart.", "search": "The learned potential PET-MAD began 18 scans and 40 guesses with the bonds half made, and refined the lowest, which it also tried at 24 other places. Another learned potential climbed from 32 copies of the lowest tops. DFT tried 4 of the lowest paths, and a lower one may exist. Moves between sites and conformers are taken to be faster than the step. One calculator jumped between all these structures, which is the likely cause of any warning on its trajectory's energy.", "known_errors": ["Against 15 barriers of small molecules on Ru, Rh, Ir and NiAl, derived from measurements (three are those of functionals that match molecular beams, one of them RPBE), the mean absolute error was 0.41 eV (46% of the mean size) in rev-vdW-DF2, 0.50 (55%) in r²SCAN+rVV10, 0.35 (39%) in optB88-vdW and 0.16 (18%) in RPBE. On average rev-vdW-DF2 put the 7 from the gas 0.56 eV (77%) too low, the 5 splittings on the surface 0.29 eV (31%) too low and the 3 recombinations 0.28 eV (22%) too high. In rev-vdW-DF2, 29 differences between them of over 0.2 eV (0.87 on average) were 58% off, and 86% had the right sign. So rev-vdW-DF2 missed our pass mark (0.2 eV and 25%, with differences under 50% off and 85% right in sign). RPBE met it. Trends between faces are barely tested. No measured case had a halogen, a precursor or a large ligand, or was on Mo or a silicide.", "A random 162 steps were searched again on PET-MAD alone, about three times as hard and from another seed. In rev-vdW-DF2 its top was over 0.1 eV lower (about 14% of a typical barrier) in 24, and that much higher in 11. Only 10 of the lower ones were converged saddles that lead to the products, and those were at most 0.5 eV lower.", "As a test of the program alone, VASP made r²SCAN+rVV10 single points on the same structures for 1099 steps of smaller fragments without spin. Its barriers differed from our DFT code's by a mean 0.004 eV (0.6% of their mean size), and by at most 0.03."], "outcome": "The top is a saddle that was converged on DFT's forces, with a negative curvature along its mode. DFT relaxations from its two sides gave the structures before and after it. Those could stop at 0.05 eV/Å, so either may be a shelf and no true minimum.", "top_above_the_reactants_eV": {"rev-vdW-DF2": 0.5, "r²SCAN+rVV10": 0.56, "optB88-vdW": 0.54, "RPBE": 0.59, "range": "0.09 eV, 16% of their mean size (0.06 eV without RPBE)"}, "top_above_the_free_molecule_eV": {"rev-vdW-DF2": 0.14, "r²SCAN+rVV10": 0.19, "optB88-vdW": 0.1, "RPBE": 0.78, "range": "0.68 eV, 225% of their mean size (0.09 eV without RPBE)", "signs": "agree"}, "reaction_energy_eV": {"rev-vdW-DF2": -0.76, "r²SCAN+rVV10": -0.96, "optB88-vdW": -0.75, "RPBE": -0.63, "range": "0.33 eV, 43% of their mean size (0.21 eV without RPBE)", "signs": "agree"}, "rates": {"about": "By transition-state theory, at kT/h over the highest in free energy of the top and the two sides, with no tunnelling, diffusion or count of equivalent paths. Where two fragments meet, a constant is per site, and is to be multiplied by both coverages. The adsorbate's atoms vibrate harmonically on a rigid slab, with imaginary modes and those under 50 cm⁻¹ raised to that, which understates the entropy of what is loosely bound.", "°C": [200, 300, 400], "forward": {"rev-vdW-DF2_zero_point_change_to_the_top_eV": -0.09, "rev-vdW-DF2_prefactor_over_the_top_at_300_°C_per_s": "6.5e+11", "log10_rate_constant_per_s": {"rev-vdW-DF2": [7.4, 8.2, 8.8], "r²SCAN+rVV10": [6.8, 7.7, 8.4], "optB88-vdW": [7.0, 7.8, 8.4], "RPBE": [6.5, 7.5, 8.1], "range": [0.9, 0.7, 0.7], "range_without_RPBE": [0.6, 0.5, 0.4]}}, "backward": {"rev-vdW-DF2_zero_point_change_to_the_top_eV": -0.06, "rev-vdW-DF2_prefactor_over_the_top_at_300_°C_per_s": "5.3e+12", "log10_rate_constant_per_s": {"rev-vdW-DF2": [-0.1, 2.2, 3.8], "r²SCAN+rVV10": [-2.8, 0.0, 1.9], "optB88-vdW": [-0.4, 1.9, 3.5], "RPBE": [0.4, 2.6, 4.1], "range": [3.2, 2.6, 2.2], "range_without_RPBE": [2.7, 2.2, 1.9]}}, "from_the_gas": {"about": "Of an ideal gas that is trapped at every collision, and then either leaves or takes this step, on 15 sites a nm².", "collisions_per_site_and_s_at_10_Pa": [8000.0, 7300.0, 6700.0], "log10_chance_per_collision": {"rev-vdW-DF2": [-5.0, -4.7, -4.4], "r²SCAN+rVV10": [-5.5, -5.1, -4.8], "optB88-vdW": [-4.6, -4.3, -4.1], "RPBE": [-11.8, -10.3, -9.2], "range": [7.2, 6.0, 5.1], "range_without_RPBE": [0.9, 0.8, 0.7]}}}, "in_rev-vdW-DF2": {"apart": {"SiH2Cl2*": "no bond to the slab", "SiHCl2*": "Si to 1 Si", "H*": "H to 1 Si"}, "along_the_path": {"before": {"eV_against_the_top_on_the_structures_mesh": -0.48, "parting_Si2–H3_Å": 1.48, "bonded": "no bond to the slab"}, "top": {"eV_against_the_top_on_the_structures_mesh": 0.0, "parting_Si2–H3_Å": 1.65, "bonded": "Si to 1 Si; H to 1 Si"}, "after": {"eV_against_the_top_on_the_structures_mesh": -1.25, "parting_Si2–H3_Å": 4.13, "bonded": "Si to 1 Si; H to 1 Si"}}, "at_the_top": {"bonds_to_the_slab_Å": {"Si2–Si(s)": [2.65], "H3–Si(s)": [1.88]}, "own_bonds_Å": {"Cl1–Si2": 2.08, "Si2–H3": 1.65, "Si2–H4": 1.5, "Si2–Cl5": 2.11}, "bader_charge_e": -0.29, "bader_charges_e": {"Cl1": -0.74, "Si2": 2.3, "H3": -0.5, "H4": -0.61, "Cl5": -0.73}, "work_function_eV": {"clean": 4.74, "with_it": 5.43}, "largest_move_of_a_slab_atom_Å": 0.16, "wavenumbers_cm-1": "188i 17 38 45 88 152 227 334 453 507 672 790 814 1185 2080", "structure_Å": "Cl1 0.00 0.00 3.31; Si2 1.51 1.13 2.42; H3 2.03 -0.03 1.36; H4 1.23 2.55 2.79; Cl5 3.31 0.89 3.49; Si(s) 0.48 1.76 0.06; Si(s) 2.32 -1.36 0.08"}}, "notes": ["SiH2Cl2* is taken as it lands from the gas, with no full bond from its Si to the slab. A form with one may be much lower, and may be the one in which it lands on another face.", "In RPBE the reactant lies above the free molecule at this structure, so that method's rates here mean little."], "run_times": ["a search for a fragment's poses with the learned potential PET-MAD (113 atoms): 754 s on 16 vCPUs (AMD EPYC).", "a search for a step's saddles with the learned potential PET-MAD (113 atoms): 2,100 s on 16 vCPUs (AMD EPYC).", "rev-vdW-DF2 search for a saddle and its ends in our DFT code, with the learned potential PET-MAD choosing the steps, 2 runs (113 atoms): 672 to 1,113 s each on 16 vCPUs (AMD EPYC).", "rev-vdW-DF2 relaxation of a slab in our DFT code (108 atoms): 33 s on 16 vCPUs (AMD EPYC).", "rev-vdW-DF2 single point on a slab in our DFT code, with a search for lower electronic states, 3 runs (108 to 113 atoms): 26 to 464 s each on 16 vCPUs (AMD EPYC).", "r²SCAN+rVV10 single point on a slab in our DFT code, with a search for lower electronic states, 2 runs (108 to 113 atoms): 154 to 260 s each on 16 vCPUs (AMD EPYC).", "optB88-vdW single point on a slab in our DFT code, with a search for lower electronic states, 2 runs (108 to 113 atoms): 47 to 50 s each on 16 vCPUs (AMD EPYC).", "RPBE single point on a slab in our DFT code, with a search for lower electronic states, 2 runs (108 to 113 atoms): 34 to 90 s each on 16 vCPUs (AMD EPYC).", "searches for saddles and their ends with a learned potential, and not DFT (113 atoms): 22 s on one shared H100.", "rev-vdW-DF2 force constants of an adsorbate by finite differences in our DFT code (113 atoms): 794 s on 16 vCPUs (AMD EPYC)."]}